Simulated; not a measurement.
{"formula": "HgZnSe2", "space_group": "Pna2_1", "property": "effective masses", "method": {"name": "r²SCAN+rVV10 without spin–orbit coupling or phonons, as the bare bands' conductivity masses, averaged over each edge's carriers at 300 K", "program": "The DFT code and BoltzTraP2 26.3.1"}, "notes": ["A carrier's mass is the harmonic mean over directions.", "The distance to the next band is the least at one k-point, among the states within 0.1 eV of the edge.", "Spin–orbit coupling on its heavy atoms can change the masses markedly.", "The remaining notes are on the crystal's structure and ground state.", "Without spin–orbit coupling, a narrow gap in r²SCAN+rVV10 of a compound of Sb, Te, Hg or Tl can be too wide as well as too narrow."], "caution": "Some of these results are doubtful; see the notes after them.", "structure": {"cell": {"a": 7.162, "b": 8.323, "c": 6.83}, "sites": [["Hg", "4a", 0.0875, 0.1241, 0], ["Zn", "4a", 0.0788, 0.6255, 0.0027], ["Se", "4a", 0.0678, 0.6113, 0.6452], ["Se", "4a", 0.0963, 0.1387, 0.6113]], "relaxed_in": "r²SCAN+rVV10", "starting_structure": "a calculated one from the Alexandria database"}, "values": {"electron_mass_mₑ": 0.063, "electron_masses_by_direction_mₑ": {"along c": 0.061, "along b": 0.062, "along a": 0.066}, "electron_density_of_states_mass_mₑ": 0.057, "effective_density_of_conduction_states_at_300_K_per_cm3": 3.4e+17, "conduction_bottom_at": "Γ", "distance_to_the_next_conduction_band_eV": 1.19, "hole_mass_mₑ": 0.89, "hole_masses_by_direction_mₑ": {"along a": 0.76, "along b": 0.81, "along c": 1.2}, "hole_density_of_states_mass_mₑ": 1.3, "effective_density_of_valence_states_at_300_K_per_cm3": 3.6e+19, "valence_top_at": "Γ", "distance_to_the_next_valence_band_eV": 0.0}, "ground_state": {"method": "r²SCAN+rVV10", "program": "dft", "energy_above_hull_meV_per_atom": 20, "magnetic_order": "none"}, "notes_on_the_results": {"notes": ["The gap of these bands, 0.52 eV, is well under HSE06's with spin–orbit coupling, 0.95, so a light band's mass is probably too light."], "on_the_method": {"known_error": "These bands' gap is far from HSE06's, which our tests don't cover, and a light band's mass can then be off by a factor of two or more."}}, "run_times": {"this_property": ["r²SCAN+rVV10 single point with band energies, 6 runs (16 atoms, 72 k-points): from 20 s (bands at 36 k-points) to 63 s (bands at 320 k-points) on 16 vCPUs (AMD EPYC), summing to 4.6 min.", "BoltzTraP2, band interpolation and Boltzmann transport (16 atoms, 5 bands, 337 irreducible k-points): 17 s on 4 vCPUs (AMD EPYC).", "Together these used 74 vCPU-minutes."]}}